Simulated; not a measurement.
{"formula": "V5Mo5Cr2", "space_group": "C2/m", "property": "magnetic ground state among collinear orders", "method": {"name": "r²SCAN", "program": "dft", "known_error": "On metals of V to Ni other than oxides and halides in our tests, it told rightly whether a magnet has a net moment or is an antiferromagnet in 82 of 96, made strong magnets' net moments 14% too large on average, and gave moments to 13 of 22 that have no magnetic order. Its competing phases and elements may have used any of our builds. Put on one zero, their energies agreed within 0.13 meV per atom in nine of ten, but about one magnetic run in fifty ended in another state."}, "notes": ["The moments are spins alone, and a site's is that within a sphere whose radius is about 0.4 of its atom's shortest bond.", "A label such as V1 counts that element's sites, in the structure's order.", "r²SCAN puts the magnetic metals Cr, Fe and Co too low in energy beside many of their compounds, so one that has been made can seem unstable, most of all where that element is among its competing phases.", "Plain r²SCAN's moments in the antiferromagnetic metals that we tested were about right where the measured ones are large, but 1 to 2 μB too high where those are about 2 μB or less. Plain r²SCAN also gives moments, small or large, to many metals that have no magnetic order."], "structure": {"cell": {"a": 9.112, "b": 4.263, "c": 9.143, "beta": 109.75}, "sites": [["V", "2a", 0, 0, 0], ["V", "4i", 0.1625, 0, 0.5021], ["V", "4i", 0.2537, 0, 0.2546], ["Mo", "2d", 0, 0.5, 0.5], ["Mo", "4i", 0.3312, 0, 0.9986], ["Mo", "4i", 0.4144, 0, 0.7475], ["Cr", "4i", 0.0799, 0, 0.7494]], "relaxed_in": "r²SCAN", "starting_structure": "a calculated one from the Alexandria database"}, "values": {"magnetic_order": "antiferromagnetic", "kind_of_order_is_decided_in_this_method": true, "net_moment_μB_per_formula_unit": 0.0, "site_moments_μB": {"V1": [0.33, -0.33], "V2": [0.31, -0.31], "V3": [0.32, -0.32], "Mo1": [0.11, -0.11], "Mo2": [0.11, -0.11], "Mo3": [0.15, -0.15], "Cr": [0.78, -0.78]}}, "ground_state": {"method": "r²SCAN", "program": "dft", "energy_above_hull_meV_per_atom": 70}, "notes_on_the_results": {"notes": ["Spins are parallel out to 4.29 Å, and opposed in all of the Cr–Cr pairs at 5.03 Å and in all at 5.05 Å. The spins form alternating (010) layers, 2.1 Å apart.", "This is the lowest state found from eight collinear starts. With the two compared states relaxed and with the full k-points, this state lies 6.2 meV per Cr below the state without moments."]}}